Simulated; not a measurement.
{"formula": "Ba2LuNpO6", "space_group": "Fm-3m", "property": "refractive index and optical absorption", "method": {"name": "r²SCAN by independent particles, moved to HSE06's gap, without excitons, local fields, phonons or spin–orbit coupling", "program": "dft", "known_error": "We have no test on magnets, and in our tests on 54 other crystals with direct gaps over 1.2 eV, it missed the refractive index measured below the gap by 3% on average."}, "notes": ["Spin–orbit coupling, which is left out, splits a partly filled f shell, and may change the gap and this spectrum markedly.", "r²SCAN puts lutetium's filled 4f level too high, so it may form the valence top here or mix into it, where a real crystal's doesn't.", "The onsets share the error of HSE06's gap. We have no test on such magnets, and in our tests on four magnetic dioxides of actinides HSE06 missed the measured gap by 0.3 eV on average.", "The remaining notes are on the crystal's structure and ground state.", "A partly filled 5f shell has several states in r²SCAN, and a calculation can end in one that is up to 0.1 eV per atom above the lowest, with another gap and another ranking of the magnetic orders.", "The ground state's moments on neptunium are the spins alone, without the orbital moments that spin–orbit coupling brings. The real moments on neptunium, and their order, may be quite different, or they may vanish.", "r²SCAN puts the filled 5f levels of neptunium too high and the empty ones too low, so the real gap may be much wider than r²SCAN's, as it was by 1.5 to 2 eV in our tests of three dioxides.", "With spin–orbit coupling a gap in r²SCAN is usually too narrow, so it needn't be nearer the real one than the gap without.", "r²SCAN can choose the wrong magnetic order, or give one to a crystal that really has none."], "caution": "Some of these results are doubtful; see the notes after them.", "values": {"refractive_index_at_long_wavelengths": 1.99, "electronic_permittivity": 3.98, "refractive_index_at_589_nm": 2.03, "abbe_number": 34, "onset_of_direct_absorption_at_1_per_μm_eV": 3.5, "onset_above_band_gap_eV": 0.48, "onset_of_direct_absorption_at_10_per_μm_eV": 5.28, "direct_absorption_at_589_nm_per_μm": 0, "efficiency_of_an_ideal_solar_cell_0.5_μm_thick_by_direct_absorption_percent": 1.2}, "structure": {"cell": {"a": 8.643}, "sites": [["Ba", "8c", 0.25, 0.25, 0.25], ["Lu", "4a", 0, 0, 0], ["Np", "4b", 0.5, 0.5, 0.5], ["O", "24e", 0.2531, 0, 0]], "relaxed_in": "r²SCAN", "starting_structure": "a guess, made by putting other elements into another crystal's structure, and relaxing or resizing it with learned potentials"}, "ground_state": {"method": "r²SCAN", "program": "dft", "energy_above_hull_meV_per_atom": 0, "magnetic_order": "antiferromagnetic"}, "notes_on_the_results": {"notes": ["Every transition is moved up by 1.99 eV, which makes the least direct gap 3.04 eV, as in HSE06. That is also its band gap, to within 0.02 eV.", "The transition across r²SCAN's least direct gap is forbidden or nearly so: its Kane energy 2|p|²/m is under 0.01 eV. The first transition at that point whose mean Kane energy is 1 eV or more lies 2.82 eV higher.", "Direct absorption that is under 1 per μm, but can still matter in a thick piece, begins at the least direct gap of 3.04 eV.", "Some polarisation reaches 1 per μm at 3.50 eV, and at 3.65 eV all of them do, a spread of 0.16 eV.", "Up to 10 eV, the mean ε₂, smoothed by 0.1 eV, has peaks of 0.38 at 3.6 eV, 3.0 at 6.1 eV, 2.8 at 7.0 eV and 6.6 at 9.3 eV.", "Sunlight (AM1.5G) offers 1.7 mA/cm² above the band gap of 3.03 eV, of which a film 500 nm thick on a mirror, with no reflection at its front, absorbs 0.5. With only the radiative loss of a perfect absorber with that gap, a film's efficiency would be 1.2%. That is as uncertain as the absorption near the edge.", "The shift exceeds the gap that it corrects, so the strength of the absorption near the edge is uncertain. Where that absorption is strong, the index is uncertain too, even at long wavelengths. In a magnet one shift for all transitions is crude, and those within an ion's own shell, which colour many such crystals, are missing. Its magnetic order, with its orbitals, has less symmetry than the given structure, and so adds to any difference between polarisations. Domains, or warmth, would average that part out. With Np, spin–orbit coupling could lower the edge by anything from almost nothing to about 1.2 eV, and no value from this spectrum is corrected for that. If p, d or f levels of Np form a band edge, spin–orbit coupling mixes them, which can brighten a weak or forbidden transition, though not one that parity forbids, and can shrink the spread between polarisations. r²SCAN misplaces the f levels of Np, so the transitions from or to them are unreliable.", "The order of its spins splits polarisations that the given structure makes alike, so the spread of the onsets is unsure, and the birefringence may owe something to that order.", "The remaining notes are on the crystal's structure and ground state.", "In its magnetic order, a distortion strains the crystal by up to 0.4% and shifts atoms by up to 0.02 Å, which is averaged out in the structure that is given."]}, "run_times": {"this_property": ["HSE06 single point with band energies, 2 runs (20 atoms, 25 k-points, bands at 4 k-points, spin-polarised): 5.1 to 13 min each on 16 vCPUs.", "PBEsol+U single point, 2 runs (20 atoms, 16 k-points, spin-polarised): 22 to 30 s each on 4 vCPUs (Intel Xeon).", "PBEsol+U search for the lowest filling of the orbitals (20 atoms, 16 k-points, spin-polarised, light settings): 7.6 min on 4 vCPUs (Intel Xeon).", "r²SCAN single point with independent-particle optics, 2 runs (20 atoms, 108 k-points, spin-polarised): 20 s (1 k-point for the optics, 81 empty bands) and 14 min (121 empty bands, k·p interpolation between the k-points) on 16 vCPUs (AMD EPYC).", "Together these used 9.3 vCPU-hours."]}}